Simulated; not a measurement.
{"fragment": "SiBrCl", "formula": "SiBrCl", "face": "tetragonal WSi₂(112)", "about": "Part of a network of reactions for the thermal atomic layer deposition of WSi2 on itself. The slab was cut from the crystal at rev-vdW-DF2's lattice (a = 3.226, c = 7.858 Å), and is 8.4 Å thick, with its lowest 57% of atoms held and Si outermost. In rev-vdW-DF2 it had the lowest surface energy of 19 endings of 9 low-index faces that aren't polar, each in its smallest cell, at chemical potentials midway between those of the film's equilibria with its two neighbouring solids. In rev-vdW-DF2's tests of this slab with Cl, CO and an adatom, a finer k-mesh than the energies' moved an energy of adsorption by up to 0.005 eV (0.3%), a wider cell (where the site was the same) by 0.04 eV (2.4%), and more held layers by 0.09 eV (5.5%), where the percentages are of those energies' mean size. Its outer atoms shift off their symmetric places, in patterns that lie within 0.02 eV a cell of one another. The film is taken to be this form of the crystal, though it may grow in another, or be amorphous.", "method": "Plane-wave PAW DFT. rev-vdW-DF2 made the structures and vibrations, from starts that learned potentials proposed, and r²SCAN+rVV10, optB88-vdW and RPBE are single points on those structures. optB88-vdW is close kin to rev-vdW-DF2, so their agreement shows little, and RPBE has no dispersion, so it binds large fragments too weakly. A star marks what is adsorbed. Each fragment is alone in its cell on a clean face, where a film that grows is crowded and rough. Energies are electronic, with no zero-point energy unless they say so. The slab is W24Si60, with its lowest 48 atoms held, in a cell of 1.24 nm² by 25 Å, with a dipole correction. Its k-mesh is 2×2 shifted for structures and 3×3 for energies, which are extrapolated from a Gaussian smearing of 0.2 eV. Each energy had a search for lower electronic states. rev-vdW-DF2's also tested for a magnet, and the other methods have spin only where it found one. Free molecules and solids were relaxed in rev-vdW-DF2 too, in cells and meshes of their own, and each method has one cutoff for them and the slab. Atoms count as bonded within 1.22 times the sum of their covalent radii plus 0.1 Å, and hollows of different stacking aren't told apart. Wavenumbers are with the slab held still, so by the reduced mass the stretch of a bond to one of its atoms is too low, by up to about half where that atom is much the lighter.", "search": "The learned potential PET-MAD relaxed 112 starts, which were made by docking it at random sites. It then tried 64 changes to the lowest. Another learned potential relaxed 144 more starts. DFT relaxed 5 of the proposed structures.", "known_errors": ["Against 9 binding energies of H, O and small molecules on Ru, Rh and Ir, derived from measurements, the mean absolute error was 0.33 eV (29% of the mean size) in rev-vdW-DF2, 0.49 (43%) in r²SCAN+rVV10, 0.33 (29%) in optB88-vdW and 0.29 (25%) in RPBE. In rev-vdW-DF2, all of them were too strong. RPBE's error is mostly that of NH₃ and two alkanes, which it binds too weakly or not at all. In rev-vdW-DF2, 7 differences between them of over 0.2 eV (0.61 on average) were 25% off, and 100% had the right sign. So rev-vdW-DF2 missed our pass mark (0.2 eV and 25%, with differences under 50% off and 85% right in sign). Trends between faces are barely tested. No measured case had a halogen, a precursor or a large ligand, or was on Mo or a compound.", "A random 75 early fragments were searched again, about three times as hard and from another seed. In rev-vdW-DF2 that found a state over 0.1 eV lower (3% of a mean formation energy) in 6 of them, by at most 0.8 eV. The larger ones among them had had about 50 to 65 starts on PET-MAD, where later ones have 112."], "first_starts_that_became_something_else_on_PET-MAD": {"SiBr* + Cl*": 11, "SiCl* + Br*": 10, "Br* + Cl* + Si*": 6}, "formation_energy_eV": {"reaction": "HCl(g) + SiH4(g) + HBr(g) → SiBrCl* + 3 H2(g)", "rev-vdW-DF2": -2.46, "r²SCAN+rVV10": -2.58, "optB88-vdW": -2.48, "RPBE": -1.58, "range": "1.00 eV, 44% of their mean size (0.12 eV without RPBE)", "signs": "agree"}, "in_rev-vdW-DF2": {"bonded": "Si to 1 Si and 1 W", "bonds_to_the_slab_Å": {"Si2–Si(s)": [2.28], "Si2–W(s)": [2.54]}, "own_bonds_Å": {"Cl1–Si2": 2.09, "Si2–Br3": 2.27}, "bader_charge_e": -0.11, "bader_charges_e": {"Cl1": -0.74, "Si2": 1.26, "Br3": -0.64}, "work_function_eV": {"clean": 4.63, "with_it": 4.92}, "d_band_centre_of_the_bonded_atoms_when_clean_eV": -0.31, "largest_move_of_a_slab_atom_Å": 0.28, "wavenumbers_cm-1": "27 46 72 90 121 194 276 416 506", "poses_and_their_eV_above_it_on_the_structures_mesh": [["Si to 1 Si and 1 W", 0.0], ["Si to 1 Si and 1 W", 0.04], ["Si to 2 Si", 0.16]], "structure_Å": "Cl1 0.00 0.00 2.53; Si2 1.16 -1.26 1.33; Br3 2.75 -2.08 2.73; W(s) 1.56 -0.88 -1.14; Si(s) 0.02 -2.83 0.13"}, "run_times": ["a search for a fragment's poses with the learned potential PET-MAD (87 atoms): 893 s on 16 vCPUs (Intel Xeon).", "relaxations with a learned potential, and not DFT (87 atoms): 21 s on one shared H100.", "rev-vdW-DF2 relaxation of a slab, 6 runs (84 to 87 atoms): 26 to 226 s each on 16 vCPUs (AMD EPYC, Intel Xeon).", "rev-vdW-DF2 single point on a slab, with a search for lower electronic states, 3 runs (84 to 87 atoms): 16 to 170 s each on 16 vCPUs (AMD EPYC).", "r²SCAN+rVV10 single point on a slab, with a search for lower electronic states, 2 runs (84 to 87 atoms): 82 to 87 s each on 16 vCPUs (AMD EPYC).", "optB88-vdW single point on a slab, with a search for lower electronic states, 2 runs (84 to 87 atoms): 29 to 119 s each on 16 vCPUs (AMD EPYC, Intel Xeon).", "RPBE single point on a slab, with a search for lower electronic states, 2 runs (84 to 87 atoms): 19 to 26 s each on 16 vCPUs (AMD EPYC).", "rev-vdW-DF2 force constants of an adsorbate by finite differences in the DFT code (87 atoms): 620 s on 16 vCPUs (Intel Xeon)."]}